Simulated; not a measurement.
{"formula": "Rb5SiO4(OH)", "space_group": "C2/m", "property": "electronic permittivity and Born charges", "method": {"name": "HSE06 perturbation theory, with the ions held, on the structure from r²SCAN", "program": "dft", "known_error": "In our tests of HSE06 on 19 crystals without moments, the electronic permittivity was typically 2% from the measured one, and at worst 35% too low, but no tested crystal was molecular or hydrogen-bonded."}, "notes": ["The indices and the reflectance, at normal incidence, hold well below the gap and above the vibrations, and the polarisability is by Clausius and Mossotti's relation. A single permittivity is a mean over directions, and the single index and the reflectance follow from the mean electronic permittivity. The principal indices are listed lowest first, and the birefringence is their spread.", "Tensors have x along a and y in the plane of a and b, and a Born tensor is that of the atom at its site's listed position, with a row for each direction of the field. An element's sites are numbered in the structure's order.", "The structure's stability wasn't tested in HSE06.", "The remaining notes are on the crystal's structure and ground state.", "The gap in r²SCAN is typically 20 to 30% too narrow, by our tests."], "values": {"electronic_permittivity": 2.52, "refractive_index": 1.59, "principal_refractive_indices": [1.584, 1.584, 1.592], "birefringence": 0.008, "reflectance_below_the_gap": 0.051, "electronic_polarisability_Å3_per_formula_unit": 18.3, "electronic_permittivity_tensor": [[2.51, 0, -0.01], [0, 2.51, 0], [-0.01, 0, 2.53]], "born_charges_e": [{"site": "Rb1", "mean": 1.2, "tensor": [[1.21, 0, 0.09], [0, 1.25, 0], [0.09, 0, 1.16]]}, {"site": "Rb2", "mean": 1.22, "tensor": [[1.19, 0, -0.01], [0, 1.14, 0], [-0.01, 0, 1.32]]}, {"site": "Rb3", "mean": 1.22, "tensor": [[1.45, 0, -0.01], [0, 1.02, 0], [-0.05, 0, 1.19]]}, {"site": "Rb4", "mean": 1.19, "tensor": [[1.11, -0.24, 0.04], [-0.23, 1.25, 0], [0.04, 0.01, 1.21]]}, {"site": "H", "mean": 0.23, "tensor": [[0.3, 0, 0], [0, -0.02, 0], [0, 0, 0.41]]}, {"site": "Si", "mean": 2.64, "tensor": [[2.67, 0, -0.06], [0, 2.61, 0], [0.02, 0, 2.64]]}, {"site": "O1", "mean": -1.41, "tensor": [[-1.55, 0, 0.03], [0, -1.09, 0], [0.04, 0, -1.58]]}, {"site": "O2", "mean": -1.85, "tensor": [[-2.4, 0, -0.08], [0, -1.58, 0], [-0.06, 0, -1.58]]}, {"site": "O3", "mean": -1.88, "tensor": [[-1.66, 0, -0.28], [0, -1.58, 0], [-0.35, 0, -2.39]]}, {"site": "O4", "mean": -1.88, "tensor": [[-1.72, -0.22, 0.12], [-0.28, -2.12, 0.34], [0.12, 0.33, -1.8]]}]}, "structure": {"cell": {"a": 7.381, "b": 10.773, "c": 11.957, "beta": 106.26}, "sites": [["Rb", "4g", 0, 0.1924, 0], ["Rb", "4i", 0.2311, 0, 0.4694], ["Rb", "4i", 0.2874, 0, 0.8969], ["Rb", "8j", 0.1526, 0.2598, 0.3017], ["H", "4h", 0, 0.2879, 0.5], ["Si", "4i", 0.3294, 0, 0.1957], ["O", "4h", 0, 0.1985, 0.5], ["O", "4i", 0.1084, 0, 0.2019], ["O", "4i", 0.4783, 0, 0.3276], ["O", "8j", 0.1303, 0.3753, 0.875]], "relaxed_in": "r²SCAN", "starting_structure": "a calculated one from the Materials Project"}, "ground_state": {"method": "r²SCAN", "program": "dft", "energy_above_hull_meV_per_atom": 0, "magnetic_order": "none"}, "run_times": {"this_property": ["HSE06 single point (24 atoms, 9 k-points): 11 s on 16 vCPUs (AMD EPYC).", "HSE06 DFPT permittivity and Born charges with their ground state (24 atoms, 9 k-points, further k-points of its own for the field's response): 67 s on 16 vCPUs (AMD EPYC).", "Together these used 21 vCPU-minutes."]}}